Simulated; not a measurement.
{"formula": "Cs2KMnF6", "space_group": "Fm-3m", "property": "relaxed structure and ground state", "method": {"name": "vdW-DF3-opt2", "program": "VASP 6.6.1", "in_general": "The crystal is relaxed with density functional theory in VASP, a plane-wave PAW code, using vdW-DF3-opt2, a nonlocal van der Waals functional, with spin. DFT starts from a learned potential's guess (PET-MAD or PET-OMat) where that lies near the starting structure, and from the starting structure too where the guess goes far. A few collinear magnetic orders are tried wherever a moment survives, and the relaxation keeps the starting symmetry unless such an order lowers it. All this is at 0 K, for perfectly ordered crystals, without zero-point energy, spin–orbit coupling or a Hubbard U. VASP gives the energies, forces and stresses, and our own optimiser moves the atoms and the cell, with the stress corrected for the finite cutoff.", "caveats": ["This functional's exchange is a GGA's, which makes a magnetic insulator's gap far too narrow, or closes it. In our test rev-vdW-DF2 gave NiCl₂ 1.0 eV, where HSE06 gave 4.2."]}, "notes": ["This functional's exchange is a GGA's, which makes a magnetic insulator's gap far too narrow, or closes it. In our test rev-vdW-DF2 gave NiCl₂ 1.0 eV, where HSE06 gave 4.2."], "caution": "Some of these results are doubtful; see the notes after them.", "values": {"volume_Å3_per_atom": 18.25, "density_g_per_cm3": 4.31, "formation_energy_eV_per_atom": -2.876, "band_gap_eV": 0.31, "least_direct_gap_eV": 0.39, "magnetic_order": "ferromagnetic", "net_spin_moment_μB_per_formula_unit": 4.0, "largest_atomic_spin_moment_μB": 3.16}, "structure": {"cell": {"a": 9.004}, "sites": [["Cs", "8c", 0.25, 0.25, 0.25], ["K", "4a", 0, 0, 0], ["Mn", "4b", 0.5, 0.5, 0.5], ["F", "24e", 0.2833, 0, 0]], "relaxed_in": "vdW-DF3-opt2", "starting_structure": "a calculated one from the Materials Project", "before_relaxation": {"space_group": "Fm-3m", "cell": {"a": 9.218}, "sites": [["Cs", "8c", 0.25, 0.25, 0.25], ["K", "4a", 0, 0, 0], ["Mn", "4b", 0.5, 0.5, 0.5], ["F", "24e", 0.2842, 0, 0]]}}, "notes_on_the_results": {"notes": ["Relaxed Cs₂KMnF₆: space group Fm-3m, 10 atoms in the primitive cell, 18.25 Å³ per atom, 4.31 g/cm³", "Neighbours: Cs has 12 F at 3.20 Å [CsF₁₂ cuboctahedron]. K has 6 F at 2.55 Å [KF₆ octahedron]. Mn has 6 F at 1.95 Å [MnF₆ octahedron]. F has 1 Mn at 1.95 Å, 1 K at 2.55 Å and 4 Cs at 3.20 Å. The shortest Cs–K distance is 3.90 Å and Cs–Mn 3.90 Å.", "Formation energy: −2.876 eV per atom, from bcc Cs (space group Im-3m), bcc K (space group Im-3m), antiferromagnetic fcc Mn (space group Fm-3m, not its usual form) and F₂ molecules.", "Magnetism: undecided, since the lowest states are too close to rank with confidence. One has opposed spins and no net moment, and the results here are for another, which is ferromagnetic, with a net moment of 4.00 μB per formula unit (μ₀M = 0.256 T). The moments within atomic spheres, whose radii are about 0.4 of each atom's shortest bond and so grow with it, are Mn 3.16; F 0.05 and 0.02 μB.", "No state is clearly lower than this one, of those found from ten collinear starts. On one structure close to the final one, rougher runs with fewer k-points give the states these energies in meV per Mn, by the share of Mn–Mn pairs that are opposed: all at 6.33 Å, −10.4; half at 6.33 Å, −5.9; parallel, 0. With each relaxed and with the full k-points, the best other state lies 0.1 meV per Mn lower. That is within these runs' error, and here parallel spins are shown.", "The starting symmetry leaves electrons in a partly filled degenerate level, so strains that split it were tried too, and led to this state.", "Parallel spins gain 101 meV per Mn on leaving the crystal's symmetry, under which the electrons share a degenerate level's orbitals equally. That comes from filling some of those orbitals rather than others, together with the distortion, and mostly from the filling if the atoms hardly move.", "That distortion strains the crystal by up to 2.4% and shifts atoms by up to 0.06 Å, which is averaged out in the structure above. Before that averaging, Mn has 6 F (2 at 1.84 and 4 at 2.01 Å).", "Band gap (vdW-DF3-opt2): 0.31 eV, indirect, from L to X. Both edges belong to the majority spin. The least direct gap within one spin is 0.39 eV, at X."]}, "run_times": {"this_calculation": ["The learned potential PET-OMat, first guess at the structure, which DFT may not use (10 atoms): 10 s on 4 vCPUs (Intel Xeon).", "VASP, vdW-DF3-opt2 single point, 10 runs (10 atoms, spin-polarised): from 28 s (3×3×3 k-mesh, light settings) to 2.6 min (7×7×7 k-mesh) on 16 vCPUs, summing to 13 min.", "VASP, vdW-DF3-opt2 single point, 5 runs (20 atoms, spin-polarised): from 1.9 min to 5.1 min (both of those: 32 k-points, light settings) on 32 vCPUs, summing to 15 min.", "The learned potential PET-OMat, finite-difference Hessian to precondition DFT's relaxation, 2 runs (10 atoms): 10 to 12 s each on 4 vCPUs (AMD EPYC).", "VASP, vdW-DF3-opt2 relaxation, 2 runs (10 atoms, 5×5×5 k-mesh, spin-polarised): 3.5 min (4 steps) and 11 min (7 steps) on 16 vCPUs.", "VASP, vdW-DF3-opt2 single point with band energies (10 atoms, 5×5×5 k-mesh, bands at 92 k-points, spin-polarised): 4.2 min on 16 vCPUs (AMD EPYC).", "Together these used 17 vCPU-hours."]}}